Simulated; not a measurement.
{"property": "formation energy and charge levels of a defect in a 2D semiconductor or insulator", "host": "monolayer arsenene (buckled honeycomb)", "formula": "As", "defect": "Br on a site of As", "symbol": "Br_As", "series": ["Atoms on a site of As, in monolayer arsenene, with what is put in changing", "Monolayers with Br on the site of an atom, with the host changing"], "method": "Plane-wave PAW DFT in our DFT code, on a free-standing monolayer that repeats only in its plane, with no symmetry and no vibrations. r²SCAN+rVV10 made 87 rough relaxations in a cell of 32 sites at one k-point, from different sites, remade bonds, random moves and net spins, and from the lowest neutral shapes among 120 relaxations in a learned potential. The search had no starts from the learned potential PET-MAD. In 3,051 other cases its starts gave a neutral form over 0.1 eV (4% of a typical gap) below the other first starts' in 1.0%, and such a form of another defect in 2.4%. That test covered only neutral states. r²SCAN+rVV10 relaxed the lowest few at each charge in the main cell of 72 sites at Γ, and HSE06, which has no dispersion here, relaxed the lowest few of those, and each charge's shape at the next. r²SCAN+rVV10 also tried HSE06's lowest. rev-vdW-DF2 relaxed only r²SCAN+rVV10's lowest, or failing that HSE06's. Each of these three functionals has its own lattice, which is held. Forces were brought under 0.025 eV/Å. The charges from −2 to +2 were tried. The screened hybrid is a single point on HSE06's structure. It is r²SCAN with a share of exact exchange that follows the sheet's calculated screening, from 8% at short range to 100% at long range. Spin–orbit coupling is only in the values that name it, which are single points with any moment along the normal. Each listed charge's lowest state in the main cell was tested by our DFT code's search for lower electronic states. A charged cell is corrected to a lone defect by our own form of the dielectric-slab correction (after Komsa and others, Phys. Rev. X 4, 031044), with r²SCAN+rVV10's static polarisabilities and the far atoms' potentials.", "lab_check_and_known_error": "This kind missed its lab check for levels, sites and ionisation energies, and passed it for the type of doping. The levels were measured by tunnelling in Mo and W dichalcogenides on substrates, while these sheets are free, and are themselves uncertain by 0.1 to 0.35 eV. With spin–orbit shifts added, HSE06's one-electron levels missed 21 measured depths by 0.30 eV on average (14% of the gap, against a mark of 10%), mostly by being shallower, and ordered 87% of clearly different pairs rightly. Its charge transition levels missed 12 by 0.29 eV (15%), the screened hybrid's by 0.27 (14%), and both ordered only 55% rightly. HSE06 had the measured type of doping in 24 of 26 cases, and the site, shape or spin in 10 of 14, some of them measured on thicker crystals, and two hosts' ionisation energies missed by 3% on average. Before doubtful measurements were set aside those were 25 of 29, 10 of 15 and, for three hosts, 6%. No formation energy was checked against a measurement. In r²SCAN+rVV10, and mostly in Mo and W dichalcogenides, a cell about twice as large moved formation energies and levels by 0.02 eV on average (under 1% of the mean energy or gap), though a shallow carrier's can move by 0.2. In that functional VASP repeated 49 formation energies to 0.02 eV on average (0.7% of their mean size), and 99 levels to under 0.01 eV (0.3% of the gap). In 59 cases from across this kind, a search with three times the starts found an HSE06 state that was over 0.1 eV lower (4% of a typical gap) at 10 of 195 charges, by up to 0.85 eV, though at none in a Mo or W dichalcogenide.", "definitions": "A defect counts as named while its guests stay near their sites and no other atom leaves its own by most of a bond. Other defects of the same atoms, such as swaps, weren't searched in full. Charge transition levels are thermodynamic, between the lowest shapes and spins found at each charge, and include the weakly screened energy of charging a sheet in vacuum. Of the band gaps, only the screened hybrid's and G₀W₀'s have that energy too, so a level just beyond another method's edge (a negative depth) can be inside a free sheet's gap. The screened hybrid's depths can be a few tenths of an eV too large, as its gap is mostly wider than G₀W₀'s and lacks spin–orbit coupling. A substrate or a dielectric would narrow the gap, and make donors and acceptors shallower. A carrier spreads over the cell if its mean weight on the outer half of the atoms is over 60% of that on all. A charge that is only such a carrier isn't counted, and a method that doesn't hold a charge has no value for its levels. A defect that is positive at mid-gap acts as a donor, and one that is negative as an acceptor, while a neutral one may still be a deep trap. There two charges are given where a level lies within 0.1 eV, and a neutral defect's spread carrier counts as given up. The screening length is 2π times the in-plane polarisability. One-electron levels are Kohn–Sham eigenvalues above that method's valence band, aligned by the far atoms with no charge correction. They're among the ten bands on either side of the last filled one, less those that spread over the cell. Without spin or spin–orbit coupling each holds two electrons. HSE06's solid reservoirs have r²SCAN+rVV10's cells, which are scaled to its own minimum unless they hold layers, chains or molecules. In a limit that is rich in one of the host's elements, the monolayer sets the other's, and no further compound is considered. A method in which the monolayer is unstable against its elements has no such limits. Heights count from the bent sheet, and nearest atoms are in Å from the defect's middle, with z along the normal. Moments are Hirshfeld's. A small v is a vacancy.", "notes": ["Br_As(+1) is counted, in r²SCAN+rVV10 and the runs that start from it, with another shape. There: One Br lies 1.43 Å outwards and 0.57 Å sideways from a site of As, with 1 As at 2.38 Å. From it, that site's other neighbours are 2 As at 3.93 Å. The sheet bends by 0.3 Å across the cell.", "In HSE06 the level to the charge +2 lies well inside the valence band, and isn't listed.", "In HSE06 the level to the charge -2 lies well inside the conduction band, and isn't listed."], "host_values": {"lattice_constants_Å": {"HSE06": [3.566], "r²SCAN+rVV10": [3.562], "rev-vdW-DF2": [3.593]}, "bonds_in_HSE06_Å": {"As–As": [2.47]}, "band_gap_eV": {"HSE06": 2.27, "screened hybrid": 3.08, "r²SCAN+rVV10": 1.92, "rev-vdW-DF2": 1.56, "r²SCAN+rVV10 with spin–orbit coupling": 1.8, "G₀W₀ from r²SCAN, on HSE06's structure": 3.05}, "valence_band_from_the_vacuum_eV": {"HSE06": -5.86, "screened hybrid": -6.29, "r²SCAN+rVV10": -5.67, "rev-vdW-DF2": -5.49, "r²SCAN+rVV10 with spin–orbit coupling": -5.54}, "static_screening_length_in_r²SCAN+rVV10_Å": 25.6}, "formation_energy_when_neutral_eV": {"caution": "Some of these results are doubtful; see the notes after them.", "from solid Br (Cmce) and solid As (R-3m)": {"HSE06": 0.98, "r²SCAN+rVV10": 0.91, "rev-vdW-DF2": 0.69}, "with As from the monolayer itself": {"HSE06": 0.96, "r²SCAN+rVV10": 1.0, "rev-vdW-DF2": 0.81}, "notes_on_the_results": {"caution": ["The defect overlaps its images, so this value depends on the cell's size. In r²SCAN+rVV10 it moves by +0.25 eV from Γ to the zone's boundary."]}}, "charge_with_the_Fermi_level_at_mid_gap": {"HSE06": "0", "screened hybrid": "0", "r²SCAN+rVV10": "0", "rev-vdW-DF2": "0"}, "charges_stable_within_the_gap": {"HSE06": [0, -1], "screened hybrid": [1, 0, -1]}, "charge_transition_levels": [{"transition": "(+1/0)", "caution": "Some of these results are doubtful; see the notes after them.", "from_the_vacuum_eV": {"HSE06": -5.95, "screened hybrid": -5.98, "r²SCAN+rVV10": -5.9, "rev-vdW-DF2": -5.81, "r²SCAN+rVV10 with spin–orbit coupling": -5.88}, "above_the_valence_band_eV": {"HSE06": -0.09, "screened hybrid": 0.32, "r²SCAN+rVV10": -0.24, "rev-vdW-DF2": -0.32, "r²SCAN+rVV10 with spin–orbit coupling": -0.33}, "below_the_conduction_band_eV": {"HSE06": 2.36, "screened hybrid": 2.76, "r²SCAN+rVV10": 2.16, "rev-vdW-DF2": 1.88, "r²SCAN+rVV10 with spin–orbit coupling": 2.13}, "notes_on_the_results": {"caution": ["The defect overlaps its images, so this value depends on the cell's size. In r²SCAN+rVV10 it moves by -0.15 eV from Γ to the zone's boundary. At the charge +1, r²SCAN+rVV10 has another shape or spin than HSE06, and rev-vdW-DF2 starts from that."]}}, {"transition": "(0/-1)", "from_the_vacuum_eV": {"HSE06": -4.03, "screened hybrid": -4.12, "r²SCAN+rVV10": -4.06, "rev-vdW-DF2": -4.01, "r²SCAN+rVV10 with spin–orbit coupling": -4.06}, "above_the_valence_band_eV": {"HSE06": 1.83, "screened hybrid": 2.17, "r²SCAN+rVV10": 1.61, "rev-vdW-DF2": 1.48, "r²SCAN+rVV10 with spin–orbit coupling": 1.49}, "below_the_conduction_band_eV": {"HSE06": 0.44, "screened hybrid": 0.91, "r²SCAN+rVV10": 0.31, "rev-vdW-DF2": 0.08, "r²SCAN+rVV10 with spin–orbit coupling": 0.31}}], "agreement_of_the_methods": "HSE06, r²SCAN+rVV10 and rev-vdW-DF2 agree on the sign of the formation energy from the elements, and span 0.29 eV, or 30% of the largest. HSE06, screened hybrid, r²SCAN+rVV10 and rev-vdW-DF2 agree on its charge at mid-gap. From the vacuum, the 4 functionals' (+1/0) levels span 0.17 eV, or 7% of HSE06's gap. From the vacuum, the 4 functionals' (0/-1) levels span 0.11 eV, or 5% of HSE06's gap.", "states": [{"charge": 1, "method": "HSE06", "net_spin_μB": 1, "structure": "One Br lies 0.58 Å outwards and 0.27 Å sideways from a site of As, with 2 As at 2.53 Å. From it, that site's other neighbours are 1 As at 3.58 Å. The sheet bends by 0.4 Å across the cell.", "largest_moments_μB": ["As 0.67"], "Bader_charges_e": ["Br -0.31"], "one_electron_levels_in_the_gap_eV": {"HSE06": ["1.49: up, empty, 83% on As, 17% on Br", "1.66: up, empty, 80% on As, 20% on Br", "1.32: down, empty, 89% on As, 11% on Br", "1.66 (×2): down, empty, 85% on As, 15% on Br"], "r²SCAN+rVV10 with spin–orbit coupling": ["0.34: empty", "0.42: empty", "0.92: empty"]}, "charge_correction_eV": 0.72, "nearest_atoms": ["Br 0.00 0.00 1.50", "As 1.61 -1.14 -0.09", "As -0.18 1.97 -0.08", "As -2.24 -1.30 -0.96", "As 1.61 3.08 1.16", "As 3.48 -0.15 1.15", "As -2.08 -3.18 0.58", "As -3.79 -0.21 0.57", "As 1.51 -3.34 1.00", "As -2.14 2.97 1.00"], "next_states_found": [{"higher_by_eV": {"HSE06": 0.04}, "net_spin_μB": 1, "structure": "One Br lies 1.33 Å outwards and 0.51 Å sideways from a site of As, with 1 As at 2.38 Å. From it, that site's other neighbours are 2 As at 3.91 and 4.03 Å. Of the host's atoms, these have drawn together: As–As from 3.57 to 2.70 Å. The sheet bends by 0.4 Å across the cell."}, {"higher_by_eV": {"HSE06": 0.05}, "net_spin_μB": 1, "structure": "One Br lies 1.52 Å outwards and 0.67 Å sideways from a site of As, with 1 As at 2.37 Å. From it, that site's other neighbours are 2 As at 4.03 Å. The sheet bends by 0.4 Å across the cell."}]}, {"charge": 0, "method": "HSE06", "net_spin_μB": 0, "structure": "One Br lies 1.62 Å outwards and 0.77 Å sideways from a site of As, with 1 As at 2.37 Å. From it, that site's other neighbours are 2 As at 4.03 Å. Around a taken site of As, As–As has closed from 3.57 to 2.78 Å. The sheet bends by 0.5 Å across the cell.", "Bader_charges_e": ["Br -0.40"], "one_electron_levels_in_the_gap_eV": {"HSE06": ["1.85: empty, 100% on As"], "r²SCAN+rVV10 with spin–orbit coupling": ["1.31 (×2): empty"]}, "nearest_atoms": ["Br 0.00 0.39 2.68", "As 0.00 1.61 0.64", "As 1.39 -1.47 -0.62", "As -1.39 -1.47 -0.61", "As 3.22 -0.47 0.89", "As -3.21 -0.47 0.89", "As 1.93 2.95 1.34", "As -1.93 2.96 1.34", "As -1.69 -3.55 0.64", "As 1.70 -3.55 0.63"], "next_states_found": [{"higher_by_eV": {"HSE06": 0.17}, "net_spin_μB": 2, "structure": "One Br lies 1.36 Å outwards and 0.47 Å sideways from a site of As, with 1 As at 2.38 Å. From it, that site's other neighbours are 2 As at 3.91 Å. The sheet bends by 0.4 Å across the cell."}]}, {"charge": -1, "method": "HSE06", "net_spin_μB": 1, "structure": "One Br lies 1.51 Å outwards and 0.60 Å sideways from a site of As, with 1 As at 2.38 Å. From it, that site's other neighbours are 2 As at 4.04 Å. The sheet bends by 0.4 Å across the cell.", "largest_moments_μB": ["As 0.36", "As 0.36"], "Bader_charges_e": ["Br -0.42"], "one_electron_levels_in_the_gap_eV": {"HSE06": ["0.45: up, filled, 100% on As", "1.03: up, filled, 100% on As", "1.06: down, filled, 99% on As", "1.99: down, empty, 99% on As"], "r²SCAN+rVV10 with spin–orbit coupling": ["0.38: filled", "0.81: filled", "0.92: filled", "1.53: empty"]}, "charge_correction_eV": 0.73, "nearest_atoms": ["Br 0.00 0.30 2.46", "As 0.00 1.54 0.43", "As -1.81 -1.33 -0.76", "As 1.81 -1.33 -0.76", "As 3.44 -0.39 0.81", "As -3.44 -0.39 0.81", "As -1.90 2.92 1.24", "As 1.90 2.92 1.24", "As -1.75 -3.35 0.58", "As 1.75 -3.35 0.58"]}], "lowest_neutral_shapes_of_the_search": [{"method": "r²SCAN+rVV10, roughly, in the small cell", "above_the_lowest_eV": 0.0, "net_spin_μB": 0, "structure": "One Br lies 1.55 Å outwards and 0.74 Å sideways from a site of As, with 1 As at 2.38 Å. From it, that site's other neighbours are 2 As at 3.96 Å. Around a taken site of As, As–As has closed from 3.56 to 3.04 Å. The sheet bends by 0.2 Å across the cell."}, {"method": "r²SCAN+rVV10, roughly, in the small cell", "above_the_lowest_eV": 0.31, "net_spin_μB": 0, "structure": "One Br lies 1.42 Å outwards and 0.73 Å sideways from a site of As, with 1 As at 2.39 Å. From it, that site's other neighbours are 2 As at 3.80 Å. Of the host's atoms, these have drawn together: As–As from 3.56 to 2.71 Å. The sheet bends by 0.2 Å across the cell."}, {"method": "r²SCAN+rVV10, roughly, in the small cell", "above_the_lowest_eV": 0.8, "net_spin_μB": 0, "structure": "One Br lies 1.60 Å inwards from a site of As, with 3 As at 2.55 and 2.78 (×2) Å. The sheet bends by 0.3 Å across the cell."}], "run_times": ["r²SCAN+rVV10 single point in our DFT code (32 atoms): 14 s on 4 vCPUs (AMD EPYC).", "r²SCAN+rVV10 rough relaxations of the search, up to eight in turn, in our DFT code, 22 runs (32 atoms): 46 to 812 s each on 4 vCPUs (AMD EPYC 9755).", "relaxations with a learned potential, and not DFT (32 atoms): 5 s on one shared H100.", "r²SCAN+rVV10 single point in our DFT code, 7 runs (72 atoms): 25 to 125 s each on 16 vCPUs (AMD EPYC, AMD EPYC 9755, Intel Xeon).", "r²SCAN+rVV10 relaxation in our DFT code, 15 runs (72 atoms): 101 to 400 s each on 16 vCPUs (AMD EPYC 9755, Intel Xeon 6975P-C).", "HSE06 single point in our DFT code (72 atoms): 18 s on one H200.", "HSE06 relaxation in our DFT code, 19 runs (72 atoms): 16 to 34 s each on one H100.", "HSE06 search for a lower electronic state in our DFT code, 6 runs (72 atoms): 23 to 32 s each on one H100.", "r²SCAN+rVV10 search for a lower electronic state in our DFT code, 7 runs (72 atoms): 141 to 249 s each on 16 vCPUs (AMD EPYC 9755, Intel Xeon 6975P-C, Intel Xeon Platinum 8488C).", "screened hybrid single point in our DFT code (72 atoms): 23 s on one H200.", "screened hybrid single point with a search for a lower electronic state in our DFT code, 5 runs (72 atoms): 29 to 68 s each on one H100.", "rev-vdW-DF2 single point in our DFT code (72 atoms): 17 s on 16 vCPUs (AMD EPYC).", "rev-vdW-DF2 relaxation with a search for a lower electronic state in our DFT code, 5 runs (72 atoms): 98 to 241 s each on 16 vCPUs (AMD EPYC 9755, Intel Xeon 6975P-C).", "r²SCAN+rVV10 spin–orbit single point in our DFT code (72 atoms): 10 s on one H200.", "r²SCAN+rVV10 spin–orbit single point with a search for a lower electronic state in our DFT code, 5 runs (72 atoms): 10 to 24 s each on one H100."]}